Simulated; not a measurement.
{"formula": "Sr(OH)Br", "space_group": "C2/m", "property": "effective masses", "method": {"name": "r²SCAN without spin–orbit coupling or phonons, as the bare bands' conductivity masses, averaged over each edge's carriers at 300 K", "program": "The DFT code and BoltzTraP2 26.3.1", "known_error": "In our tests against HSE06 with spin–orbit coupling, r²SCAN's mean masses were 8% off for the electrons of 12 semiconductors and 13% off for the holes of nine, which were mostly too light."}, "notes": ["A carrier's mass is the harmonic mean over directions.", "The distance to the next band is the least at one k-point, among the states within 0.1 eV of the edge.", "Coordinates of k are in the reciprocal axes of the conventional cell.", "The remaining notes are on the crystal's structure and ground state.", "The gap in r²SCAN is typically 20 to 30% too narrow, by our tests."], "structure": {"cell": {"a": 11.072, "b": 4.3, "c": 7.292, "beta": 106.85}, "sites": [["Sr", "4i", 0.1999, 0, 0.2733], ["O", "4i", 0.3503, 0, 0.5986], ["H", "4i", 0.4402, 0, 0.618], ["Br", "4i", 0.1072, 0, 0.8191]], "relaxed_in": "r²SCAN", "starting_structure": "a calculated one from the Materials Project"}, "values": {"electron_mass_mₑ": 0.38, "electron_masses_by_direction_mₑ": {"along b": 0.37, "at 36° from the normal to the bc plane": 0.39, "at 36° from c": 0.4}, "electron_density_of_states_mass_mₑ": 0.38, "effective_density_of_conduction_states_at_300_K_per_cm3": 5.8e+18, "conduction_bottom_at": "Γ", "distance_to_the_next_conduction_band_eV": 1.91, "hole_mass_mₑ": 2.6, "hole_masses_by_direction_mₑ": {"along b": 1.4, "at 5° from a": 2.9, "at 5° from the normal to the ab plane": 10}, "hole_density_of_states_mass_mₑ": 4.2, "effective_density_of_valence_states_at_300_K_per_cm3": 2.2e+20, "valence_top_at": "near k = (0.16, 0, −0.22)", "distance_to_the_next_valence_band_eV": 0.09}, "ground_state": {"method": "r²SCAN", "program": "dft", "energy_above_hull_meV_per_atom": 0, "magnetic_order": "none"}, "notes_on_the_results": {"notes": ["The valence band comes within 0.02 eV of its top at Γ too."]}, "run_times": {"this_property": ["r²SCAN single point with band energies, 2 runs (8 atoms, 72 k-points): 5 s (bands at 1 k-point) and 8 s (bands at 88 k-points) on 4 vCPUs (AMD EPYC).", "r²SCAN single point with band energies, 4 runs (8 atoms, 72 k-points): from 6 s (bands at 287 k-points) to 7 s (bands at 320 k-points) on 16 vCPUs (AMD EPYC), summing to 26 s.", "BoltzTraP2, band interpolation and Boltzmann transport (8 atoms, 5 bands, 598 irreducible k-points): 9 s on 4 vCPUs (AMD EPYC).", "Together these used 8.4 vCPU-minutes."]}}